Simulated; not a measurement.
{"formula": "Sc4NCl6", "space_group": "Pbam", "property": "optical response and colour of a metal", "method": {"name": "r²SCAN", "program": "dft", "known_error": "In our tests on 21 metals, its reflectance near 633 nm missed the measured one by 4 percentage points in the median, but by 19 to 28 in copper, TiN and AuAl₂, and in an earlier test by 38 in VN."}, "notes": ["The spectrum is that of independent particles, without local fields or spin–orbit coupling. The free electrons' damping isn't calculated, but taken as 0.1 eV. The transitions between bands are smeared by 0.1 eV, and their lifetimes, which would smooth peaks and dips, are left out.", "A reflectance is a flat surface's at normal incidence, and the colour is that of its mirror reflection in daylight. They and ε are means over polarisations. The film is free-standing and has that mean ε, and the sunlight is AM1.5G. The sphere is far smaller than the wavelength, and a value for a range is a mean over photon energy. The dip is the lowest clear local minimum from 390 to 750 nm, and its place is only rough.", "The lowest plasmon is taken as the first energy at which ε₁ rises through zero with an ε₂ under 2, or under 5 if that zero is sharp. The strongest peak of energy loss can lie far higher."], "caution": "Some of these results are doubtful; see the notes after them.", "values": {"unscreened_plasma_energy_of_free_electrons_eV": 1.76, "least_unscreened_plasma_energy_over_polarisations_eV": 0.47, "polarisation_of_plasmon_and_onset": "along c", "lowest_plasmon_eV": 1.58, "interband_onset_eV": null, "width_of_clear_window_above_plasmon_eV": 0.0, "reflectance_percent": {"450 nm": 13, "550 nm": 37, "633 nm": 29, "650 nm": 28}, "permittivity_at_633_nm": {"ε1": 4.6, "ε2": 7.7}, "dip_in_reflectance": {"wavelength_nm": 460, "reflectance_percent": 13}, "interband_ε2": {"0.5 eV": 3.6, "0.75 eV": 4.7, "1 eV": 2.1, "1.25 eV": 2.2, "1.5 eV": 3.1, "2 eV": 7.7, "3 eV": 2.6, "5 eV": 1.3}, "colour_CIELAB": {"L*": 64, "a*": -17, "b*": 32, "C*": 36}, "sunlight_absorbed_by_an_opaque_piece_percent": 70, "daylight_through_a_10_nm_film_percent": 56, "width_of_hyperbolic_range_eV": 1.14, "absorption_of_a_small_sphere_in_water_um2_per_um3": {"400 to 700 nm": 24, "700 to 1350 nm": 12}, "mean_interband_ε2_from_800_to_2500_nm": 3.1}, "structure": {"cell": {"a": 11.726, "b": 11.917, "c": 3.495}, "sites": [["Sc", "4g", 0.1279, 0.1362, 0], ["Sc", "4h", 0.0934, 0.9151, 0.5], ["N", "2a", 0, 0, 0], ["Cl", "4g", 0.2155, 0.8053, 0], ["Cl", "4h", 0.033, 0.2595, 0.5], ["Cl", "4h", 0.2398, 0.5532, 0.5]], "relaxed_in": "r²SCAN", "starting_structure": "a calculated one from the Materials Project"}, "ground_state": {"method": "r²SCAN", "program": "dft", "energy_above_hull_meV_per_atom": 0, "magnetic_order": "none"}, "notes_on_the_results": {"notes": ["The free electrons' plasma energy is 1.76 eV (0.5 along a, 0.5 along b and 3.0 along c). The plasmon is given for light polarised along c, where the crystal conducts best. With the transitions between bands, the lowest plasmon lies at 1.58 eV, where that polarisation's ε₁ rises through zero and ε₂, with the free electrons' part, is 1.5. By axis, the lowest plasmons are: 2.46 eV (a zero at 0.11 eV is too damped) along a, 2.51 eV (a zero at 0.10 eV is too damped) along b and 1.58 eV along c.", "Up to 8 eV, the mean ε₂ of the transitions between bands has local peaks of 7.8 at 2.1 eV and 3.1 at 2.9 eV. For light polarised along c, the ε₂ of the transitions between bands is already over 1 at 0.3 eV, the lowest energy that is looked at, so no onset is given. But it falls under 1 higher up. Counting only energies below 5 eV, it stays there longest from 2.64 eV, and that stretch ends at 4.32 eV. It is over 1 at the plasmon, so no clear window, in which it would stay under 1, opens there.", "At 633 nm, by axis, ε is 5.9 + 9.7i along a, 6.0 + 11i along b and 2.0 + 2.7i along c. Depending on the polarisation, it reflects 36% along a, 37% along b and 14% along c, a contrast of 23 points.", "Between 0.5 and 5 eV, a small sphere of it in water absorbs with its most prominent peak at 2.41 eV, where its cross-section for each volume is 54 μm² per μm³ and ε is −1.5 + 2.9i for the polarisation that absorbs most. The sphere's plasmon needs ε₁ near −3.5 and a small ε₂.", "From 0.3 eV, the lowest energy that is looked at, to 1.44 eV the crystal is hyperbolic: ε₁ is negative for one polarisation and positive for another, and in both larger in size than ε₂. The loss matters least at 0.47 eV, where ε is 8.1 + 2.8i along a, 8.5 + 3.0i along b and −42 + 14i along c. Its upper end is set by the negative ε₁, and just beyond it ε is −1.5 + 1.6i along c.", "Its free electrons move almost only along one direction. Such a metal often opens a gap by a Peierls distortion, which needs a larger cell or less symmetry than the relaxation allows."]}, "run_times": {"this_property": ["r²SCAN single point with independent-particle optics (22 atoms, 126 k-points, 177 empty bands): 2.2 h on 16 vCPUs (Intel Xeon)."]}}